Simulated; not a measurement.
{"material": "amorphous SiO₂/largely crystalline HfO₂ with an oxide layer of 75% Ag and 25% B", "family": "dipole layers between amorphous silica and largely crystalline hafnia", "design": {"dopant": "B", "codopant": "Ag", "share": 75}, "added_cations_1e14_per_cm2": {"Ag": 5.44, "B": 1.81}, "method": "Learned potentials made this structure. NEP89 quenched the two films, and PET-MAD relaxed them, and then, with every mass set to 25 u, melted the middle of the stack at 5000 K, held it at 3200 K for 4.5 ps, cooled it to 1400 K in 9 ps and then to 100 K, and relaxed it. r²SCAN at 500 eV (PAW, Γ point, dipole correction) then relaxed it for up to 12 steps, towards 0.12 eV/Å. Atoms tagged 0 stayed where the potentials put them, and those tagged 2 moved as one body. The undoped stacks' and crystalline oxides' values were calculated beforehand in the DFT code, with the same PAW files. A threshold shift is the vacuum step of a blank, which is the same stack with a layer of HfO₂, less this stack's.", "check_against_measurements": "This method missed its check: for six elements, differences between mean shifts were 0.32 V off, where 0.25 was allowed and predicting no change gives 0.44. That supports a large change's direction, and not its size. The other quantities are unchecked. No measured shift was compared for Ag. No measured shift was compared for B.", "limits": "There is no silicon channel, gate metal or fixed charge, and the layer was put at the interface by hand. The potentials have no explicit long-range electrostatics. PET-MAD's energies favour large dipoles more than r²SCAN's do, so it probably exaggerates differences between layers. The slab's free faces can set its gap. The melt's height is fixed by an assumed volume for each oxide, which the added thickness mostly repeats.", "note": "This is one small glass. Its step scatters from glass to glass by 0.6 to 1.2 V, depending on the layer, so only the mean of many is a prediction. A state's shares are as the DFT code divides it among the atoms, and another division would give other shares.", "zero_of_the_shifts": "The blank only adds HfO₂ to HfO₂, which should shift nothing, yet its vacuum step lies 0.26 ± 0.05 V from that of the stack with no layer, for an unknown cause. So the zero of these shifts is unsure by about that much, and those from the blank were mostly more negative than the measured ones.", "threshold_shift_of_all_cells_V": {"mean": -0.777, "standard_error": 0.094, "cells": 124, "mean_from_the_stack_with_no_layer": -0.51}, "r2SCAN": {"vacuum_step_hafnia_less_silica_eV": -1.748, "slab_gap_eV": 2.601, "highest_filled_state_shares": {"O": 0.42, "Si": 0.01, "Hf": 0.0, "Ag": 0.56, "B": 0.01}, "lowest_empty_state_shares": {"O": 0.39, "Si": 0.01, "Hf": 0.41, "Ag": 0.18, "B": 0.01}, "threshold_shift_V": 0.694, "largest_force_left_eV_per_angstrom": 0.16, "dopants": {"Ag": {"effective_coordination_number": 2.59, "oxygen_bond_angstrom": 2.228, "share_of_its_oxygens_on_Si": 0.71, "share_of_its_oxygens_on_Hf": 0.29}, "B": {"effective_coordination_number": 2.98, "oxygen_bond_angstrom": 1.376, "share_of_its_oxygens_on_Si": 0.17, "share_of_its_oxygens_on_Hf": 0.83}}, "Si_O_Si_bridges": 43, "oxygens_on_one_Si": 9, "O_O_bonds": 0}, "structure_from_the_learned_potentials": {"cell_angstrom": [10.5, 10.5, 29.0], "elements": "O Si O O O Si Si Si Si O O Si O O Si O O Si O O O Si O O O O O Si Si Si O O O O O Si O Si O Si O O O Si Si O O O Si Si O O Si O Si O O O O O O Si O O Si O O O O O O Si Hf O O Hf O Hf O Hf O O Hf O Hf O O O O O Hf Hf Hf O O Hf O O O Hf O Hf O Hf O O O O Hf Hf Hf Hf O Hf O O O Hf O O O O O Hf O Hf O O O O Hf O O O O Hf O O O O O Hf O O Ag O O O Ag O B Ag Ag O Ag B O Ag", "tags": "00010110100001111010110111100011010001011100000110011110100001100101011122221121112222111111222122112222111122111222211221212211111221112122221111111111111111", "positions_angstrom": [[9.705, 2.914, 5.5], [5.353, 4.503, 6.911], [2.316, 9.972, 6.025], [6.689, 3.232, 10.496], [0.91, 6.389, 7.84], [9.296, 5.81, 12.476], [4.295, 10.004, 14.321], [0.956, 6.766, 6.241], [1.539, 7.032, 11.776], [6.154, 0.969, 8.106], [7.594, 1.298, 5.938], [10.492, 2.656, 8.65], [0.578, 3.699, 7.555], [8.464, 7.911, 10.71], [5.16, 3.498, 9.812], [1.577, 7.302, 10.188], [2.048, 10.187, 10.623], [9.18, 1.547, 6.276], [5.268, 10.369, 10.454], [6.654, 5.392, 6.531], [1.755, 3.282, 11.863], [2.107, 9.843, 12.233], [1.204, 1.643, 9.028], [0.631, 10.191, 12.86], [6.009, 6.32, 13.965], [5.856, 10.404, 13.9], [10.115, 4.574, 13.14], [7.882, 5.614, 7.537], [3.874, 9.891, 6.561], [2.011, 6.292, 9.026], [10.49, 6.847, 12.152], [5.94, 6.859, 9.943], [5.508, 2.968, 6.394], [2.457, 5.734, 12.138], [10.183, 0.298, 5.927], [0.75, 9.684, 6.49], [4.953, 0.424, 5.858], [7.385, 7.384, 9.701], [9.308, 1.839, 7.875], [2.674, 4.426, 11.19], [10.044, 0.227, 10.537], [4.26, 4.104, 11.056], [0.666, 5.363, 5.418], [6.073, 1.426, 6.541], [3.725, 6.947, 6.724], [9.153, 5.271, 6.692], [5.13, 4.514, 8.532], [2.134, 4.81, 9.695], [0.606, 3.269, 13.042], [10.303, 4.247, 6.233], [4.221, 5.457, 6.266], [9.613, 3.254, 9.932], [0.89, 0.101, 9.535], [8.414, 0.076, 12.749], [8.148, 3.973, 10.174], [3.804, 10.355, 8.125], [10.145, 2.035, 12.64], [2.442, 7.147, 5.788], [4.506, 8.368, 6.486], [0.769, 9.697, 8.123], [0.193, 8.203, 6.024], [7.399, 0.564, 14.075], [8.136, 10.446, 15.363], [7.91, 7.113, 8.187], [4.909, 0.551, 9.075], [2.259, 8.262, 12.482], [7.689, 4.542, 8.758], [4.416, 2.104, 9.477], [3.37, 6.848, 8.32], [3.337, 0.012, 13.052], [8.414, 5.141, 11.273], [9.896, 0.502, 12.171], [0.964, 6.463, 23.143], [0.955, 2.46, 21.575], [0.963, 4.986, 21.759], [4.462, 1.209, 23.156], [1.676, 1.148, 17.955], [5.291, 7.269, 15.787], [2.713, 5.312, 23.576], [0.865, 2.374, 19.27], [3.722, 0.175, 15.692], [7.978, 3.587, 17.954], [6.211, 3.872, 22.049], [6.213, 0.06, 23.582], [0.96, 1.205, 23.155], [7.959, 10.239, 21.761], [6.26, 3.596, 19.977], [0.96, 4.041, 17.949], [9.759, 6.413, 19.828], [2.629, 8.907, 19.85], [8.099, 2.279, 19.5], [9.515, 5.042, 18.28], [7.962, 6.461, 23.146], [4.458, 7.709, 21.568], [0.962, 10.241, 21.754], [6.22, 4.707, 18.071], [2.71, 2.502, 23.53], [7.957, 2.462, 21.57], [9.723, 1.247, 19.249], [2.905, 10.202, 17.441], [6.214, 7.752, 23.523], [7.961, 1.21, 23.154], [4.462, 10.237, 21.767], [2.712, 3.87, 22.054], [7.685, 6.2, 18.31], [4.427, 8.283, 17.434], [9.719, 3.732, 19.912], [6.233, 8.502, 19.848], [6.211, 9.124, 22.051], [9.711, 9.126, 22.04], [8.129, 7.702, 19.573], [0.943, 4.98, 15.688], [7.155, 2.134, 13.945], [4.462, 6.456, 23.151], [2.705, 7.754, 23.521], [9.704, 2.506, 23.532], [7.957, 7.712, 21.561], [0.892, 7.738, 19.403], [1.439, 8.639, 17.301], [9.713, 5.317, 23.573], [4.461, 4.985, 21.76], [4.092, 0.389, 18.803], [9.712, 7.757, 23.511], [4.327, 7.755, 19.375], [4.458, 2.458, 21.57], [2.71, 9.123, 22.046], [5.553, 5.438, 16.416], [6.537, 1.145, 19.062], [4.821, 5.849, 19.02], [2.429, 6.418, 19.344], [3.021, 4.788, 18.335], [9.713, 0.062, 23.571], [6.212, 5.31, 23.574], [9.671, 8.951, 19.819], [1.291, 3.405, 14.496], [4.743, 2.091, 19.468], [2.707, 0.06, 23.574], [0.186, 6.779, 17.621], [7.961, 4.989, 21.758], [0.964, 7.711, 21.557], [6.208, 2.503, 23.525], [9.71, 3.874, 22.055], [2.747, 3.319, 19.864], [2.684, 5.404, 16.506], [7.157, 9.607, 10.844], [7.251, 7.614, 15.412], [8.406, 6.535, 13.607], [9.561, 4.805, 16.228], [9.481, 8.634, 14.996], [4.259, 8.409, 14.513], [0.84, 7.558, 16.662], [7.222, 0.343, 17.215], [5.611, 1.594, 12.085], [0.802, 7.12, 15.375], [8.196, 3.493, 15.17], [7.234, 6.794, 14.289], [4.569, 3.38, 17.952], [5.464, 6.69, 11.969]]}, "structure_after_r2SCAN": {"cell_angstrom": [10.5, 10.5, 29.0], "elements": "O Si O O O Si Si Si Si O O Si O O Si O O Si O O O Si O O O O O Si Si Si O O O O O Si O Si O Si O O O Si Si O O O Si Si O O Si O Si O O O O O O Si O O Si O O O O O O Si Hf O O Hf O Hf O Hf O O Hf O Hf O O O O O Hf Hf Hf O O Hf O O O Hf O Hf O Hf O O O O Hf Hf Hf Hf O Hf O O O Hf O O O O O Hf O Hf O O O O Hf O O O O Hf O O O O O Hf O O Ag O O O Ag O B Ag Ag O Ag B O Ag", "tags": "00010110100001111010110111100011010001011100000110011110100001100101011122221121112222111111222122112222111122111222211221212211111221112122221111111111111111", "positions_angstrom": [[9.705, 2.914, 5.5], [5.353, 4.503, 6.911], [2.316, 9.972, 6.025], [6.682, 3.164, 10.448], [0.91, 6.389, 7.84], [9.33, 5.602, 12.538], [4.59, 9.335, 14.062], [0.956, 6.766, 6.241], [1.462, 6.913, 11.793], [6.154, 0.969, 8.106], [7.594, 1.298, 5.938], [10.492, 2.656, 8.65], [0.578, 3.699, 7.555], [8.417, 7.824, 10.725], [5.158, 3.47, 9.795], [1.523, 7.231, 10.216], [2.19, 10.11, 10.538], [9.18, 1.547, 6.276], [5.296, 10.376, 10.445], [6.654, 5.392, 6.531], [1.755, 3.124, 11.606], [2.284, 9.73, 12.139], [1.204, 1.643, 9.028], [0.932, 10.359, 12.82], [6.086, 5.757, 13.689], [6.165, 9.615, 13.65], [10.315, 4.422, 13.1], [7.882, 5.614, 7.537], [3.874, 9.891, 6.561], [2.011, 6.292, 9.026], [10.414, 6.742, 12.181], [5.85, 6.973, 9.838], [5.508, 2.968, 6.394], [2.365, 5.59, 12.127], [10.183, 0.298, 5.927], [0.75, 9.684, 6.49], [4.953, 0.424, 5.858], [7.34, 7.394, 9.675], [9.308, 1.839, 7.875], [2.678, 4.353, 11.102], [10.162, 0.083, 10.499], [4.272, 4.087, 11.039], [0.666, 5.363, 5.418], [6.073, 1.426, 6.541], [3.725, 6.947, 6.724], [9.153, 5.271, 6.692], [5.13, 4.514, 8.532], [2.169, 4.791, 9.624], [0.68, 3.052, 12.831], [10.303, 4.247, 6.233], [4.221, 5.457, 6.266], [9.615, 3.238, 9.921], [0.99, 0.074, 9.505], [8.673, -0.277, 12.679], [8.134, 3.918, 10.16], [3.804, 10.355, 8.125], [10.05, 1.954, 12.479], [2.442, 7.147, 5.788], [4.506, 8.368, 6.486], [0.769, 9.697, 8.123], [0.193, 8.203, 6.024], [7.576, -0.06, 13.958], [8.368, 9.791, 15.2], [7.91, 7.113, 8.187], [4.909, 0.551, 9.075], [2.13, 8.162, 12.49], [7.689, 4.542, 8.758], [4.389, 2.092, 9.456], [3.37, 6.848, 8.32], [3.672, -0.399, 12.894], [8.407, 4.983, 11.355], [10.053, 0.367, 12.11], [1.357, 5.631, 22.77], [1.349, 1.629, 21.202], [1.357, 4.154, 21.387], [4.855, 0.377, 22.783], [2.102, 0.449, 17.629], [5.0, 6.258, 15.457], [3.107, 4.481, 23.203], [1.256, 1.63, 18.903], [4.147, -0.513, 15.484], [8.379, 2.774, 17.574], [6.604, 3.04, 21.676], [6.607, -0.771, 23.209], [1.353, 0.374, 22.782], [8.353, 9.408, 21.388], [6.645, 2.807, 19.592], [1.395, 3.355, 17.527], [10.15, 5.645, 19.442], [3.01, 8.118, 19.509], [8.481, 1.463, 19.116], [9.872, 4.268, 17.944], [8.356, 5.63, 22.773], [4.852, 6.878, 21.195], [1.355, 9.409, 21.381], [6.61, 3.905, 17.629], [3.104, 1.671, 23.157], [8.35, 1.63, 21.197], [10.136, 0.476, 18.901], [3.287, 9.435, 17.161], [6.608, 6.92, 23.15], [8.354, 0.379, 22.781], [4.856, 9.405, 21.394], [3.105, 3.039, 21.681], [8.067, 5.378, 17.995], [4.495, 7.505, 17.102], [10.107, 2.948, 19.538], [6.609, 7.691, 19.467], [6.605, 8.292, 21.678], [10.104, 8.295, 21.667], [8.501, 6.929, 19.188], [1.255, 4.497, 15.435], [7.149, 1.483, 13.99], [4.856, 5.625, 22.778], [3.099, 6.923, 23.148], [10.098, 1.675, 23.159], [8.351, 6.88, 21.188], [1.293, 6.953, 19.055], [1.643, 8.028, 17.07], [10.106, 4.485, 23.201], [4.854, 4.154, 21.388], [4.496, -0.407, 18.508], [10.106, 6.926, 23.138], [4.692, 6.953, 19.021], [4.852, 1.626, 21.198], [3.104, 8.291, 21.673], [5.965, 4.537, 15.965], [6.899, 0.308, 18.884], [5.207, 5.085, 18.543], [2.84, 5.62, 19.021], [3.417, 4.027, 17.936], [10.106, -0.769, 23.198], [6.605, 4.479, 23.201], [10.062, 8.151, 19.468], [1.526, 2.976, 14.198], [5.11, 1.331, 19.115], [3.1, -0.772, 23.202], [0.695, 5.956, 17.246], [8.355, 4.158, 21.385], [1.357, 6.88, 21.184], [6.602, 1.671, 23.152], [10.103, 3.042, 21.682], [3.14, 2.577, 19.502], [3.202, 4.926, 16.102], [7.193, 9.61, 10.807], [6.939, 7.013, 15.441], [8.462, 6.223, 13.745], [9.888, 4.176, 15.9], [9.731, 8.11, 14.765], [4.345, 7.744, 14.175], [1.154, 6.954, 16.365], [7.378, -0.601, 17.034], [5.763, 1.395, 12.163], [1.109, 6.614, 15.055], [8.39, 2.938, 14.894], [7.172, 6.339, 14.278], [4.923, 2.598, 17.578], [5.41, 6.747, 11.887]]}, "run_times": ["melt and quench of 2 cells with the learned potential PET-MAD, 64 runs (158 atoms): 3,214 to 6,331 s each on 4 vCPUs (AMD EPYC, Intel Xeon).", "r²SCAN relaxation, 126 runs (158 atoms): 135 to 856 s each on 16 vCPUs (AMD EPYC, Intel Xeon).", "HSE06 single point, 4 runs (158 atoms): 378 to 540 s each on 16 vCPUs (AMD EPYC)."]}